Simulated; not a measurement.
{"title": "The residual resistivity of Os2Al3 (Os2Al3 type) with a long-range order of 0.00", "composition, at.%": {"Al": 60.0, "Os": 40.0}, "the perfect crystal": "Os2Al3 (Os2Al3 type), I4/mmm (139)", "series": ["The residual resistivity of Os2Al3 (Os2Al3 type) as it loses its order", "The residual resistivity of aluminides with a long-range order of about 0"], "method": "The Kubo–Greenwood formula, summed by our own script on the levels and velocities of plane-wave PAW DFT in VASP 6.6.1, in PBEsol, r²SCAN and LDA, all on structures that PBEsol relaxed at 400 eV on 2×2×2 k-points. Each method has one self-consistent run on each cell, on 8 other inequivalent k-points, at 400 eV, with a Gaussian smearing of 0.1 eV and the PBE PAW datasets Al and Os. The moments are collinear and began parallel, but were free to turn over, and no other magnetic order was tried. Each spin's resistivity is fitted alone, and the two are combined in parallel, as if no spin flipped. PBEsol comes first, since r²SCAN tends to overestimate metals' moments. Since weak moments are easily lost, each run's charge first settled without spin, and moments of 1.2 μB on each Os then had 20 steps of plain mixing, before Pulay's. The atoms' relaxation had no spin. The perfect crystal was run without spin. A periodic cell conducts perfectly by itself, so each one's conductivity, as a mean over directions, was summed with an added scattering rate η of 0.1 to 0.5 eV (a Lorentzian's half width), and fitted to 1/(ρ + aη) + cη. The result is the cells' mean ρ, and the extrapolation is our own. The atoms are at rest, so it leaves out phonons, as well as grain boundaries, surfaces, spin–orbit coupling and localisation beyond the cell.", "structures found by": "Three supercells of different shapes each had 120 Al and 80 Os sites. In each, 48 random atoms of each element swapped places. The long-range order is 1 less the shares of each element's sites that hold the other, so that 0 is random. Each cell was shaken and relaxed on the learned potential PET-MAD, and PBEsol then relaxed its atoms and its cell. The disorder is frozen in, and wasn't annealed. We didn't calculate whether the crystal would hold so much, or would hold it in this form, so a real film may instead have other defects, clusters or a second phase.", "our tests": "We compared about 680 of our results with about 3 defects for each 100 sites, in PBEsol, with the dilute limit by another method and program, which they needn't match exactly. In hosts with ample carriers, about 530 defects with no spin gave a median of 0.99 times that limit, with four fifths between 0.78 and 1.22 times, and all between 0.3 and 2.5. Another 70 weak scatterers, whose limit is under 5 µΩ·cm, gave 0.8 to 2.3 times, and 34 that were run with spin 0.2 to 1.9. In semimetals and other hosts with few carriers, 46 gave 0.1 to 3.3 times. That leaves out the cases that we call unresolved and ten whose guests lay in another place, and no larger amount was compared. The functionals share these errors, so their spread is no bound on them.", "lab check": "This method narrowly passed its lab check on crystals. r²SCAN (or PBEsol, for three with moments) was off by a factor of 1.32 on average, where our limit for passing is 1.35, against the measured residual resistivities of 21 crystals with 2 to 26% of vacancies or solutes. It gave 0.6 to 1.3 times the measured value, but 3.5 times for one nitride whose perfect crystal is unstable. It put in the right order all ten pairs that differ only in amount, and whose measured values differ by over 20%. None had interstitials or exchanged atoms, and none was of NiAl, TiN, Ru, Mo, Rh or Ir.", "doubts": ["Its moments began parallel, and its electrons' spins never flip. Unaligned moments or spin–orbit coupling could raise the value. r²SCAN tends to overestimate metals' moments.", "Some of these results are doubtful; see the notes after them."], "results": {"PBEsol": {"the residual resistivity, in µΩ·cm": 280, "the same from each cell alone, µΩ·cm": [305, 285, 249], "the same from η of 0.2 to 0.6 eV, µΩ·cm": 275, "the same for each spin alone, along the starting moments and against them, as a mean over the cells with spin, µΩ·cm": [560, 560], "states at the Fermi level, per eV and atom": 0.45, "the perfect crystal's states there": 0.36, "energy over the perfect crystal, eV per atom": 0.303, "mean and largest size of an atom's moment, μB": [0.0, 0.0], "each cell's net moment and the sum of its atoms' moments' sizes, μB": [[0.0, 0.0], [0.0, 0.0], [0.0, 0.0]]}, "r²SCAN": {"the residual resistivity, in µΩ·cm": 299, "the same from each cell alone, µΩ·cm": [324, 307, 265], "the same from η of 0.2 to 0.6 eV, µΩ·cm": 294, "the same for each spin alone, along the starting moments and against them, as a mean over the cells with spin, µΩ·cm": [600, 600], "states at the Fermi level, per eV and atom": 0.4, "energy over the perfect crystal, eV per atom": 0.345, "mean and largest size of an atom's moment, μB": [0.0, 0.17], "each cell's net moment and the sum of its atoms' moments' sizes, μB": [[0.2, 0.2], [0.0, 0.0], [1.0, 1.0]]}, "LDA": {"the residual resistivity, in µΩ·cm": 276, "the same from each cell alone, µΩ·cm": [301, 281, 246], "the same from η of 0.2 to 0.6 eV, µΩ·cm": 271, "the same for each spin alone, along the starting moments and against them, as a mean over the cells with spin, µΩ·cm": [550, 550], "states at the Fermi level, per eV and atom": 0.45, "the perfect crystal's states there": 0.35, "energy over the perfect crystal, eV per atom": 0.308, "mean and largest size of an atom's moment, μB": [0.0, 0.0], "each cell's net moment and the sum of its atoms' moments' sizes, μB": [[0.0, 0.0], [0.0, 0.0], [0.0, 0.0]]}}, "the methods' range, as % of their mean": 8, "each element's rough share of the states at the Fermi level within the atoms' spheres, in PBEsol, %": {"Al": 6, "Os": 94}, "the relaxed cells, in PBEsol": {"density, g/cm³": 10.6, "the perfect crystal's density, g/cm³": 11.2, "swelling over the perfect crystal with as many sites, % by volume (unsure by 0.5 points or more)": 5.7, "the largest principal strain of any cell against the perfect crystal, at equal volumes, % (unsure by up to 2 points)": 8.3, "rms move of the atoms from their sites, Å": 0.49, "shortest and typical distance from an atom of the first element to the nearest of the second, Å": {"Os–Os": [2.46, 2.71], "Os–Al": [2.39, 2.51], "Al–Al": [2.42, 2.61]}}, "the first cell": {"vectors, Å": [[5.741, 12.736, 0.061], [-11.608, 6.437, 0.016], [0.013, 0.064, 15.576]], "atoms, Å": [["Al", -5.65, 19.1, 15.64], ["Al", -11.24, 6.85, 3.07], ["Al", -5.82, 19.1, 12.64], ["Al", -0.17, 0.55, 5.76], ["Al", -11.24, 6.47, 9.52], ["Al", 0.22, 15.66, 0.37], ["Al", 0.41, 15.65, 13.26], ["Al", -2.82, 3.32, 0.11], ["Al", -2.54, 3.06, 5.49], ["Al", -1.33, 1.81, 7.69], ["Al", -1.41, 1.62, 11.24], ["Al", -1.97, 1.2, 3.73], ["Al", -1.52, 1.74, 14.11], ["Al", 0.15, 3.15, 15.56], ["Al", 0.08, 3.11, 2.94], ["Al", 0.13, 3.39, 5.93], ["Al", 0.18, 2.76, 9.59], ["Al", -8.65, 6.03, 12.98], ["Al", -7.0, 5.08, 7.87], ["Al", -7.42, 4.66, 10.75], ["Al", -7.04, 5.05, 4.55], ["Al", -6.89, 4.6, 14.38], ["Al", -7.03, 4.92, 1.74], ["Al", -5.83, 6.83, 15.47], ["Al", -5.7, 6.14, 12.51], ["Al", -4.38, 4.35, 10.73], ["Al", -4.4, 4.74, 4.4], ["Al", -4.34, 4.94, 1.59], ["Al", -2.83, 6.75, 0.1], ["Al", -2.79, 6.77, 6.8], ["Al", -1.84, 4.52, 7.71], ["Al", -1.31, 4.48, 10.96], ["Al", -1.17, 5.05, 4.34], ["Al", -1.18, 4.93, 1.36], ["Al", 0.36, 6.49, 2.73], ["Al", 0.31, 6.11, 12.47], ["Al", -0.31, 6.17, 9.15], ["Al", 1.28, 4.5, 7.98], ["Al", 1.62, 5.07, 14.41], ["Al", -8.34, 12.12, 9.17], ["Al", -9.94, 8.03, 14.05], ["Al", -8.45, 9.59, 15.49], ["Al", -8.7, 9.73, 3.03], ["Al", -8.85, 10.01, 12.38], ["Al", -8.65, 9.76, 6.32], ["Al", -8.76, 9.2, 9.3], ["Al", -6.88, 7.81, 7.81], ["Al", -7.46, 7.57, 11.09], ["Al", -7.24, 7.89, 4.48], ["Al", -7.29, 7.96, 1.64], ["Al", -5.55, 9.41, 5.91], ["Al", -5.85, 9.54, 9.98], ["Al", -4.22, 7.93, 11.05], ["Al", -4.02, 7.71, 4.5], ["Al", -3.07, 9.94, 3.62], ["Al", -2.8, 9.86, 9.7], ["Al", -1.56, 7.88, 10.97], ["Al", -1.33, 7.58, 4.69], ["Al", -1.51, 8.35, 1.78], ["Al", -0.3, 9.54, 15.31], ["Al", 0.13, 10.03, 3.71], ["Al", 0.0, 9.72, 12.34], ["Al", -0.29, 9.35, 6.2], ["Al", 0.25, 9.75, 9.48], ["Al", 1.28, 7.83, 7.53], ["Al", 1.78, 7.44, 10.6], ["Al", 1.4, 8.15, 13.87], ["Al", 2.84, 9.54, 0.15], ["Al", 2.86, 9.36, 3.28], ["Al", 2.57, 9.95, 5.91], ["Al", 2.9, 9.86, 9.63], ["Al", -7.46, 11.5, 4.49], ["Al", -7.48, 11.34, 1.43], ["Al", -5.79, 12.62, 2.85], ["Al", -5.58, 13.41, 12.47], ["Al", -6.13, 12.46, 6.64], ["Al", -5.6, 12.56, 9.32], ["Al", -4.26, 10.76, 7.74], ["Al", -4.28, 11.53, 11.26], ["Al", -4.33, 11.19, 13.98], ["Al", -4.28, 10.83, 1.3], ["Al", -3.08, 12.63, 2.96], ["Al", -3.06, 12.89, 6.61], ["Al", -1.44, 11.1, 7.62], ["Al", -1.41, 11.65, 11.2], ["Al", -1.56, 11.29, 13.89], ["Al", -0.34, 12.74, 15.53], ["Al", -0.26, 12.85, 3.06], ["Al", -0.12, 12.85, 9.27], ["Al", 0.62, 11.83, 5.61], ["Al", 1.15, 11.12, 1.39], ["Al", 3.24, 12.28, 15.51], ["Al", 2.18, 11.97, 3.7], ["Al", 2.65, 12.79, 12.73], ["Al", 2.89, 12.86, 6.22], ["Al", 2.74, 13.03, 9.4], ["Al", 4.21, 11.4, 7.89], ["Al", 4.27, 11.6, 2.1], ["Al", -7.54, 14.35, 7.97], ["Al", -7.71, 14.07, 5.05], ["Al", -7.21, 14.62, 14.16], ["Al", -6.94, 14.3, 1.27], ["Al", -6.07, 15.89, 3.18], ["Al", -6.2, 15.95, 6.11], ["Al", -5.99, 16.4, 9.63], ["Al", -4.74, 14.61, 7.92], ["Al", -4.59, 14.19, 4.68], ["Al", -3.2, 16.34, 15.57], ["Al", -2.86, 15.96, 3.34], ["Al", -3.36, 15.75, 12.62], ["Al", -3.05, 16.19, 6.31], ["Al", -3.52, 16.75, 8.98], ["Al", -1.7, 14.44, 10.85], ["Al", -1.4, 14.28, 4.87], ["Al", -1.87, 14.51, 1.38], ["Al", -4.12, 2.32, 7.4], ["Al", 1.17, 14.43, 11.04], ["Al", 1.8, 14.19, 1.92], ["Al", -4.49, 17.8, 4.79], ["Al", -4.37, 17.5, 1.79], ["Os", -0.23, 15.59, 2.94], ["Os", -0.43, 16.16, 6.23], ["Os", -0.1, 15.81, 9.18], ["Os", -2.65, 3.5, 2.98], ["Os", -2.97, 3.22, 12.56], ["Os", -2.72, 2.9, 9.47], ["Os", -1.43, 1.37, 1.21], ["Os", 0.11, 3.4, 12.97], ["Os", -8.53, 6.06, 0.1], ["Os", -8.73, 6.17, 3.13], ["Os", -8.56, 6.53, 6.18], ["Os", -8.76, 6.49, 8.98], ["Os", -5.65, 6.64, 2.98], ["Os", -5.54, 6.42, 6.04], ["Os", -5.72, 6.2, 9.78], ["Os", -4.33, 4.89, 7.67], ["Os", -4.31, 5.05, 14.45], ["Os", -2.66, 6.4, 2.83], ["Os", -3.01, 5.94, 12.23], ["Os", -2.89, 6.16, 9.53], ["Os", -1.48, 5.04, 14.16], ["Os", -0.04, 6.78, 0.05], ["Os", -0.14, 5.96, 6.52], ["Os", 1.3, 4.79, 10.55], ["Os", 1.48, 4.95, 4.38], ["Os", 1.56, 4.65, 1.37], ["Os", 2.71, 6.92, 0.09], ["Os", 3.0, 6.8, 2.82], ["Os", -8.66, 13.01, 12.68], ["Os", -8.78, 12.45, 6.64], ["Os", -10.37, 8.1, 7.49], ["Os", -9.99, 7.98, 11.36], ["Os", -9.87, 8.24, 4.66], ["Os", -9.9, 8.09, 1.38], ["Os", -7.44, 8.14, 13.62], ["Os", -5.78, 9.43, 15.39], ["Os", -6.03, 9.73, 3.16], ["Os", -5.66, 9.61, 12.51], ["Os", -4.34, 8.23, 8.41], ["Os", -4.15, 7.83, 13.71], ["Os", -4.09, 8.41, 1.85], ["Os", -2.82, 9.51, 15.2], ["Os", -2.8, 9.76, 12.33], ["Os", -2.89, 9.28, 6.08], ["Os", -1.34, 8.3, 8.31], ["Os", -1.4, 7.71, 13.53], ["Os", 1.3, 7.81, 4.83], ["Os", 1.05, 8.64, 1.78], ["Os", 2.79, 9.43, 12.08], ["Os", -6.82, 10.39, 7.96], ["Os", -6.93, 11.55, 11.27], ["Os", -7.18, 11.26, 13.93], ["Os", -5.75, 12.51, 15.61], ["Os", -4.6, 11.64, 4.87], ["Os", -2.99, 12.69, 15.62], ["Os", -3.0, 13.1, 12.77], ["Os", -2.96, 12.43, 9.25], ["Os", -1.66, 11.65, 4.9], ["Os", -1.44, 10.92, 1.83], ["Os", -0.13, 13.2, 12.87], ["Os", -0.3, 13.54, 7.0], ["Os", 1.58, 11.23, 7.87], ["Os", 1.25, 11.6, 10.97], ["Os", 1.33, 11.09, 14.07], ["Os", 4.21, 11.65, 10.97], ["Os", 4.5, 11.37, 4.54], ["Os", 4.15, 10.87, 13.74], ["Os", -7.27, 14.15, 10.53], ["Os", -6.26, 16.51, 0.5], ["Os", -6.09, 15.93, 12.15], ["Os", -4.27, 14.71, 10.4], ["Os", -4.59, 14.6, 14.55], ["Os", -4.38, 14.6, 1.76], ["Os", -2.27, 14.77, 8.2], ["Os", -1.67, 14.77, 14.41], ["Os", 1.38, 14.29, 4.8], ["Os", 1.74, 14.03, 14.84], ["Os", -4.98, 17.87, 7.26], ["Os", -4.2, 17.69, 11.23], ["Os", -4.77, 17.39, 14.0]]}, "notes_on_the_results": {"doubts": ["In the relaxation up to 31% of a cell's atoms on sites moved by over 0.6 Å, so the lattice has partly rebuilt itself, and the name says only how it began.", "A cell changed its shape by 8%, which a film's surroundings might not allow."]}, "run_times": ["relaxations with the learned potential PET-MAD, and not DFT, 4 runs (200 atoms): 30 to 218 s each on 4 vCPUs (AMD EPYC, Intel Xeon).", "PBEsol relaxation, in VASP, 7 runs (200 atoms): 358 to 4,781 s each on 32 vCPUs (AMD EPYC, Intel Xeon).", "r²SCAN single point with optical matrix elements, in VASP, 6 runs (200 atoms): 1,021 to 11,421 s each on 32 vCPUs (AMD EPYC).", "PBEsol single point with optical matrix elements, in VASP, 6 runs (200 atoms): 587 to 4,531 s each on 32 vCPUs (AMD EPYC, Intel Xeon).", "LDA single point with optical matrix elements, in VASP, 6 runs (200 atoms): 1,119 to 6,501 s each on 32 vCPUs (AMD EPYC)."]}